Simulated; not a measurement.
{"formula": "TaRhP", "space_group": "Pnma", "property": "electric field gradients and quadrupole couplings", "method": {"name": "r²SCAN", "program": "dft", "known_error": "In our tests on 74 crystals, 83 quadrupole couplings of various elements lay typically 10% from the measured ones, and within 25% four times in five, though small ones can be far off."}, "notes": ["The gradients are for atoms at rest. Vzz is the tensor's principal value of largest size. A coupling is the size of eQVzz/h, for the isotope's tabulated quadrupole moment Q (Stone, IAEA, INDC(NDS)-0833, 2021).", "Spin–orbit coupling is left out, which can move the gradients at and beside Ta. In our tests it moved some heavy elements' by next to nothing, and Bi's in Bi₂Se₃ by over half."], "caution": "Some of these results are doubtful; see the notes after them.", "values": {"sites": {"Ta": {"Vzz_1e21_V_per_m2": -10.3, "asymmetry": 0.29, "Vzz_axis": "at 26° to its shortest bond (to P)", "isotope": "181Ta", "quadrupole_coupling_size_MHz": 791, "highest_NQR_line_MHz": 168}, "Rh": {"Vzz_1e21_V_per_m2": 1.7, "asymmetry": 0.17}, "P": {"Vzz_1e21_V_per_m2": 1.27, "asymmetry": 0.43}}}, "structure": {"cell": {"a": 6.318, "b": 3.73, "c": 7.161}, "sites": [["Ta", "4c", 0.0302, 0.25, 0.1655], ["Rh", "4c", 0.1496, 0.25, 0.5629], ["P", "4c", 0.265, 0.25, 0.8729]], "relaxed_in": "r²SCAN", "starting_structure": "a calculated one from the Materials Project"}, "ground_state": {"method": "r²SCAN", "program": "dft", "energy_above_hull_meV_per_atom": 32, "magnetic_order": "none"}, "notes_on_the_results": {"notes": ["By Löwdin's projections, Ta's d orbitals hold 4.18 electrons, and dxy + dx²−y² − (dxz + dyz)/2 − dz² is −0.02, with z along the axis of Vzz. These counts move charge from anions to cations, so they compare only between sites with like neighbours, and to about 0.03 electron. A positive imbalance makes Vzz more positive, but uneven p orbitals, which aren't counted, often outweigh it.", "At Rh and P, a coarser mesh of k-points may change the gradient by up to a quarter, or by 0.04 × 10²¹ V/m² where it is small."]}, "run_times": {"this_property": ["r²SCAN single point with electric field gradients, 2 runs (12 atoms): 12 s (1,120 k-points) and 13 s (540 k-points) on 16 vCPUs (AMD EPYC).", "r²SCAN single point (12 atoms, 540 k-points): 11 s on 16 vCPUs (Intel Xeon).", "Together these used 9.6 vCPU-minutes."]}}